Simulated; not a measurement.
{"formula": "HfIrZnAl", "space_group": "F-43m", "property": "relaxed structure and formation energy", "method": {"name": "r²SCAN", "program": "dft", "known_error": "On alloys and other crystals with few anions or none in our tests, it missed measured formation enthalpies by 0.05 eV per atom and volumes by 1.5% on average. Its competing phases and elements may have used any of our builds. Put on one zero, their energies agreed within 0.13 meV per atom in nine of ten, but about one magnetic run in fifty ended in another state."}, "notes": ["A learned potential took the relaxation's first steps, and DFT finished it. No distortion of lower symmetry was looked for, except any that an order of spins or orbitals brings, so the crystal may be unstable against one.", "The values with spin–orbit coupling rest on a further run, with no atom moved. All the others leave it out.", "The hull is built from a list of measured and predicted phases of these elements, in the same method. Most of those were relaxed by a learned potential and then loosely by DFT, which in a few left the potential's cell as it was.", "In our tests the cohesive energies of 22 transition metals missed by 0.4 eV per atom on average, and a compound carries its elements' errors in proportion.", "The formation energy is relative to hcp Hf, fcc Ir, hcp Zn and fcc Al.", "Our list of phases has no other structure of this formula, so none was compared.", "In an intermetallic compound, boride, carbide or silicide of a transition metal, the gap in r²SCAN can be too wide as well as too narrow."], "caution": "Some of these results are doubtful; see the notes after them.", "values": {"formation_energy_eV_per_atom": -0.708, "energy_above_hull_meV_per_atom": 76, "cohesive_energy_eV_per_atom": 5.35, "band_gap_eV": 0.12, "gap_is_direct": false, "least_direct_gap_eV": 0.9, "density_g_per_cm3": 12.29, "volume_Å3_per_atom": 15.65, "magnetic_order": "none", "formation_energy_with_spin_orbit_eV_per_atom": -0.71, "band_gap_with_spin_orbit_eV": 0.15, "least_direct_gap_with_spin_orbit_eV": 0.88, "dimensions_of_bonding": 3, "is_polar": false, "nearest_neighbours_Å": {"Hf–Ir": 2.73, "Hf–Zn": 2.73, "Ir–Al": 2.73}, "neighbours": {"Hf": "4 Ir at 2.73 Å, 4 Zn at 2.73 Å and 6 Al at 3.15 Å", "Ir": "4 Hf at 2.73 Å, 4 Al at 2.73 Å and 6 Zn at 3.15 Å", "Zn": "4 Hf at 2.73 Å, 4 Al at 2.73 Å and 6 Ir at 3.15 Å", "Al": "4 Ir at 2.73 Å, 4 Zn at 2.73 Å and 6 Hf at 3.15 Å"}, "lowest_mixture_of_other_formulas": [{"formula": "Hf3Ir4Al8", "space_group": "Fm-3m", "share_of_atoms": 0.469, "formation_energy_eV_per_atom": -0.942, "structure_is_from": "Alexandria"}, {"formula": "HfIrZn", "space_group": "Cmcm", "share_of_atoms": 0.375, "formation_energy_eV_per_atom": -0.824, "structure_is_from": "OQMD"}, {"formula": "Hf6Zn23", "space_group": "Fm-3m", "share_of_atoms": 0.145, "formation_energy_eV_per_atom": -0.219, "structure_is_from": "Alexandria"}, {"formula": "Hf5Zn39", "space_group": "C2/m", "share_of_atoms": 0.012, "formation_energy_eV_per_atom": -0.155, "structure_is_by_analogy": true}], "energy_above_that_mixture_meV_per_atom": 76}, "structure": {"cell": {"a": 6.303}, "sites": [["Hf", "4a", 0, 0, 0], ["Ir", "4c", 0.25, 0.25, 0.25], ["Zn", "4d", 0.75, 0.75, 0.75], ["Al", "4b", 0.5, 0.5, 0.5]], "relaxed_in": "r²SCAN", "before_relaxation": {"source": "a calculated one from the Alexandria database", "space_group": "F-43m", "cell": {"a": 6.347}, "sites": [["Hf", "4a", 0, 0, 0], ["Ir", "4c", 0.25, 0.25, 0.25], ["Zn", "4d", 0.75, 0.75, 0.75], ["Al", "4b", 0.5, 0.5, 0.5]]}}, "notes_on_the_results": {"notes": ["With a gap as narrow as this crystal's, r²SCAN can put the wrong valley lowest, as it does in Ge.", "No moments survive from a start with parallel spins.", "The band gap is indirect, from L to X. The least direct gap lies at L."]}, "run_times": {"relaxation_and_ground_state": ["The learned potential PET-MAD, first guess at the structure, which DFT may not use (4 atoms): 13 s on 4 vCPUs (AMD EPYC).", "r²SCAN single point, 6 runs (4 atoms): from 3 s (6×6×6 k-mesh, light settings) to 7 s (6×6×6 k-mesh, spin-polarised, light settings) on 4 vCPUs, summing to 34 s.", "r²SCAN relaxation (4 atoms, 7×7×7 k-mesh, 5 steps): 7 s on 4 vCPUs (AMD EPYC).", "r²SCAN single point with band energies, 2 runs (4 atoms, 7×7×7 k-mesh): 4 s (bands at 6 k-points) and 6 s (bands at 74 k-points) on 4 vCPUs (AMD EPYC).", "r²SCAN+SOC single point with band energies (4 atoms, 6×6×6 k-mesh, bands at 9 k-points): 11 s on 4 vCPUs (AMD EPYC).", "Together these used 5.0 vCPU-minutes."]}}